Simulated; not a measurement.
{"material": "amorphous Hf₀.₉P₀.₁O₂.₀₅ on SiGe₃", "family": "amorphous insulators on silicon, germanium and other cubic channels", "design": {"channel": "SiGe3", "host": "Hf", "guest": "P", "share": 0.1, "nitrogen": 0}, "what": "one periodic stack of amorphous Hf₀.₉P₀.₁O₂.₀₅ and SiGe₃(001), with two interfaces", "formula": "Hf36Ge64O98P4Si24", "method": "A stack is periodic, with two abrupt interfaces on SiGe₃(001), and has no native oxide, interlayer, hydrogen or fixed charge. The insulator has just enough extra anions to take the electrons of the faces' cut bonds. The channel is an unstrained, ordered cell of eight atoms, and not a random alloy. The insulator was melted and quenched between the faces by the learned potential PET-MAD, with every mass set to 25 u, under restraints that keep the channel whole, its back bonds free of anions, the anions apart and the film unpolarised. Then r²SCAN relaxed it for up to about eight steps at one k-point, with the channel's inner planes held, and lined up the two sides by the potentials at their atoms. The insulator's edges are medians over 6 cells of the glass alone, which PET-MAD quenched and r²SCAN relaxed. They are from PBE0 with 1/ε∞ of exact exchange, in one snapshot of PET-MAD's zero-point and 300 K vibrations. The channel's edges are HSE06's at r²SCAN's lattice, with the valence edge raised as spin–orbit coupling raises r²SCAN's. The code is our DFT code, but for the channel's lattice and spin–orbit shift and the glass's ε∞, which are VASP's.", "check_against_measurements": {"summary": "This method failed its check, against internal photoemission from one group on 12 channels and photoemission from seven groups on silicon. Between channels, a change in the insulator's conduction edge over the channel's valence edge was 0.68 eV off (root mean square), where 0.5 was allowed and predicting no change gives 0.70. A change of insulator was 0.69 eV off for electrons, against 0.64, and 0.87 for holes, against 0.92. Without silica, both were about twice as far off as predicting no change. Against internal photoemission, the conduction edges of insulators other than silica lay 0.5 eV too low on silicon, on average, and 0.5 eV too high on germanium. Barriers for holes were 0.7 eV too high on average, and Al₂O₃'s and HfO₂'s on silicon 0.9 to 2.3 eV too high. Nine of the alloy channels weren't compared, SiGe among them. The channel's gap, which the barrier for electrons subtracts, is unchecked, as are the density, the permittivity and the bonds.", "properties": {}}, "caveats": ["The potential feels no long-range field, and it sets where the ions near the interface end up, and so the interface's dipole. Melting eight pairs again in r²SCAN moved their mean barriers by up to 0.7 eV, and the standard errors leave that out.", "A stack has a gap if r²SCAN gives it over 0.3 eV at its one k-point. The others are averaged in, and the mean is unsound if they are the majority.", "By our own rule, a cell is partly crystallised if its cations' strongest Bragg peak is over half a perfect crystal's. Glassy ones have 0.15 to 0.4 of it, and some lie between.", "The hybrid's gaps of these glasses can miss those of real films by about 2 eV either way. Silica's is 9.9 eV against a measured 8.9 (Afanas'ev and Stesmans, 2000)."], "this_stack": {"electron_barrier_ev": 2.774, "hole_barrier_ev": 2.808, "r2scan_gap_at_one_k_point_ev": 0.607}, "mean_of_all_stacks": {"electron_barrier_ev": 2.547, "hole_barrier_ev": 3.034, "percent_with_a_gap": 100.0}, "partly_crystallised": false, "strongest_bragg_peak_of_the_cations": 0.323, "mean_atom_of_the_channel_faces": {"bonds_to_insulator_anions": 1.938, "bonds_to_insulator_cations": 0.0, "bonds_along_the_face": 0.0, "share_with_under_four_bonds": 0.062}, "largest_force_left_ev_angstrom": 0.305, "quench_ps": 13.8, "structure_from_learned_potential": {"lattice_angstrom": [[11.229, 0.0, 0.0], [0.0, 11.229, 0.0], [0.0, 0.0, 31.697]], "sites_fractional": [["Ge", 0.0015, 0.9952, 0.4419], ["Ge", 0.2757, 0.2715, 0.4419], ["Ge", 0.9615, 0.4508, 0.442], ["Ge", 0.2746, 0.7653, 0.4433], ["Ge", 0.5362, 0.0498, 0.446], ["Ge", 0.748, 0.2526, 0.4311], ["Ge", 0.4732, 0.4954, 0.4424], ["Ge", 0.7764, 0.7817, 0.4501], ["Ge", 0.3859, 0.133, 0.3967], ["Ge", 0.3631, 0.622, 0.3952], ["Ge", 0.8766, 0.1175, 0.3941], ["Ge", 0.8708, 0.624, 0.4039], ["Si", 0.1236, 0.3705, 0.3988], ["Si", 0.1427, 0.8846, 0.3983], ["Si", 0.6199, 0.3908, 0.3969], ["Si", 0.6276, 0.8839, 0.4045], ["Si", 0.2571, 0.007, 0.3545], ["Si", 0.2414, 0.4956, 0.3539], ["Si", 0.745, 0.9935, 0.3546], ["Si", 0.75, 0.5061, 0.3554], ["Ge", 0.0035, 0.2489, 0.3537], ["Ge", 0.0064, 0.7513, 0.3584], ["Ge", 0.5061, 0.2589, 0.353], ["Ge", 0.5027, 0.7533, 0.3578], ["Ge", 0.1264, 0.1236, 0.31], ["Ge", 0.3736, 0.3764, 0.31], ["Ge", 0.1264, 0.6236, 0.31], ["Ge", 0.3736, 0.8764, 0.31], ["Ge", 0.6264, 0.1236, 0.31], ["Ge", 0.8736, 0.3764, 0.31], ["Ge", 0.6264, 0.6236, 0.31], ["Ge", 0.8736, 0.8764, 0.31], ["Ge", 0.0014, 0.9986, 0.2647], ["Ge", 0.2486, 0.2514, 0.2647], ["Ge", 0.0014, 0.4986, 0.2647], ["Ge", 0.2486, 0.7514, 0.2647], ["Ge", 0.5014, 0.9986, 0.2647], ["Ge", 0.7486, 0.2514, 0.2647], ["Ge", 0.5014, 0.4986, 0.2647], ["Ge", 0.7486, 0.7514, 0.2647], ["Ge", 0.3736, 0.1236, 0.2204], ["Ge", 0.3736, 0.6236, 0.2204], ["Ge", 0.8736, 0.1236, 0.2204], ["Ge", 0.8736, 0.6236, 0.2204], ["Si", 0.1264, 0.3764, 0.2204], ["Si", 0.1264, 0.8764, 0.2204], ["Si", 0.6264, 0.3764, 0.2204], ["Si", 0.6264, 0.8764, 0.2204], ["Si", 0.2486, 0.9986, 0.1771], ["Si", 0.2486, 0.4986, 0.1771], ["Si", 0.7486, 0.9986, 0.1771], ["Si", 0.7486, 0.4986, 0.1771], ["Ge", 0.0014, 0.2514, 0.1771], ["Ge", 0.0014, 0.7514, 0.1771], ["Ge", 0.5014, 0.2514, 0.1771], ["Ge", 0.5014, 0.7514, 0.1771], ["Ge", 0.1264, 0.1236, 0.1329], ["Ge", 0.3736, 0.3764, 0.1329], ["Ge", 0.1264, 0.6236, 0.1329], ["Ge", 0.3736, 0.8764, 0.1329], ["Ge", 0.6264, 0.1236, 0.1329], ["Ge", 0.8736, 0.3764, 0.1329], ["Ge", 0.6264, 0.6236, 0.1329], ["Ge", 0.8736, 0.8764, 0.1329], ["Ge", 0.9934, 0.0006, 0.0833], ["Ge", 0.2477, 0.2569, 0.0884], ["Ge", 0.0031, 0.4936, 0.0871], ["Ge", 0.2455, 0.7543, 0.0865], ["Ge", 0.5017, 0.9958, 0.0904], ["Ge", 0.7497, 0.2523, 0.0842], ["Ge", 0.4939, 0.4993, 0.0857], ["Ge", 0.7542, 0.7487, 0.0888], ["Ge", 0.3679, 0.1168, 0.0504], ["Ge", 0.3611, 0.6235, 0.0408], ["Ge", 0.8636, 0.1234, 0.034], ["Ge", 0.8652, 0.6102, 0.045], ["Si", 0.1317, 0.38, 0.0409], ["Si", 0.1208, 0.8721, 0.0404], ["Si", 0.62, 0.3768, 0.0412], ["Si", 0.631, 0.878, 0.0484], ["Si", 0.2353, 0.016, 0.0038], ["Si", 0.2226, 0.5235, 0.9937], ["Si", 0.7138, 0.0007, 0.9954], ["Si", 0.716, 0.5231, 0.9999], ["Ge", 0.0325, 0.2327, 0.9961], ["Ge", 0.0038, 0.7178, 0.0003], ["Ge", 0.5091, 0.2172, 0.0044], ["Ge", 0.5218, 0.7378, 0.0068], ["Hf", 0.2341, 0.7157, 0.8297], ["O", 0.802, 0.6412, 0.8796], ["O", 0.6203, 0.2238, 0.8151], ["O", 0.3297, 0.7208, 0.5532], ["O", 0.5164, 0.181, 0.7352], ["Hf", 0.627, 0.8904, 0.6184], ["O", 0.4948, 0.8254, 0.9593], ["O", 0.8797, 0.6867, 0.7831], ["Hf", 0.7204, 0.6013, 0.8103], ["O", 0.5596, 0.6048, 0.8307], ["Hf", 0.6138, 0.3192, 0.7597], ["O", 0.7137, 0.9985, 0.7684], ["Hf", 0.7955, 0.8044, 0.9085], ["O", 0.4871, 0.3897, 0.8851], ["O", 0.0139, 0.382, 0.559], ["O", 0.3125, 0.1202, 0.8863], ["O", 0.7646, 0.446, 0.8385], ["O", 0.2488, 0.3589, 0.8765], ["O", 0.0755, 0.738, 0.644], ["O", 0.742, 0.7545, 0.5037], ["Hf", 0.1603, 0.7618, 0.538], ["O", 0.2389, 0.5601, 0.6506], ["Hf", 0.5104, 0.8383, 0.7666], ["Hf", 0.674, 0.0519, 0.8296], ["O", 0.1043, 0.5977, 0.7063], ["O", 0.8026, 0.8425, 0.6112], ["O", 0.0538, 0.2819, 0.9443], ["O", 0.3531, 0.132, 0.5767], ["O", 0.5731, 0.8478, 0.5621], ["O", 0.3076, 0.5405, 0.8328], ["O", 0.1747, 0.4527, 0.7694], ["O", 0.0096, 0.8551, 0.7192], ["O", 0.0605, 0.2691, 0.8434], ["O", 0.4906, 0.2771, 0.6438], ["O", 0.8987, 0.4989, 0.7239], ["Hf", 0.4273, 0.6536, 0.6765], ["O", 0.3198, 0.9843, 0.9649], ["O", 0.631, 0.503, 0.7632], ["Hf", 0.8722, 0.3177, 0.7105], ["O", 0.325, 0.061, 0.6706], ["O", 0.4596, 0.3735, 0.7935], ["O", 0.7187, 0.4258, 0.6769], ["O", 0.5423, 0.1097, 0.8765], ["O", 0.152, 0.7251, 0.7722], ["O", 0.1936, 0.8989, 0.8309], ["O", 0.7256, 0.6156, 0.612], ["Hf", 0.4553, 0.5573, 0.7824], ["O", 0.7657, 0.9168, 0.9591], ["O", 0.521, 0.5442, 0.6368], ["O", 0.3778, 0.5088, 0.719], ["O", 0.1132, 0.5818, 0.5538], ["Hf", 0.8313, 0.8454, 0.751], ["O", 0.6783, 0.7724, 0.7779], ["O", 0.0775, 0.6134, 0.833], ["O", 0.9687, 0.925, 0.7914], ["O", 0.2085, 0.6848, 0.8936], ["O", 0.7741, 0.4641, 0.9592], ["Hf", 0.6539, 0.0542, 0.7082], ["O", 0.0045, 0.4879, 0.8948], ["O", 0.8537, 0.3443, 0.4597], ["O", 0.9827, 0.7899, 0.5527], ["O", 0.5239, 0.9487, 0.818], ["Hf", 0.3614, 0.5019, 0.8952], ["O", 0.9324, 0.7264, 0.9496], ["O", 0.2014, 0.9348, 0.5298], ["O", 0.1347, 0.11, 0.9891], ["O", 0.795, 0.9467, 0.6947], ["O", 0.7068, 0.2255, 0.7023], ["Hf", 0.0105, 0.354, 0.6223], ["Hf", 0.0147, 0.5864, 0.7654], ["Hf", 0.8764, 0.2968, 0.8259], ["O", 0.0398, 0.4816, 0.4895], ["Hf", 0.459, 0.2592, 0.844], ["O", 0.1147, 0.6134, 0.9777], ["O", 0.8341, 0.7311, 0.6956], ["O", 0.9513, 0.5152, 0.6343], ["Hf", 0.3606, 0.0895, 0.7325], ["O", 0.5052, 0.958, 0.7191], ["O", 0.4402, 0.6644, 0.9078], ["Hf", 0.3526, 0.9912, 0.8338], ["O", 0.6523, 0.154, 0.4603], ["O", 0.8903, 0.5625, 0.5416], ["O", 0.3313, 0.9377, 0.7694], ["O", 0.2971, 0.4773, 0.9541], ["O", 0.1715, 0.061, 0.737], ["O", 0.461, 0.0381, 0.4938], ["O", 0.6339, 0.0625, 0.642], ["O", 0.5282, 0.7851, 0.6514], ["O", 0.0282, 0.0209, 0.6532], ["Hf", 0.9396, 0.874, 0.6604], ["Hf", 0.098, 0.1513, 0.6888], ["O", 0.5634, 0.5931, 0.5606], ["O", 0.5995, 0.0858, 0.9788], ["Hf", 0.9526, 0.9822, 0.8507], ["Hf", 0.3086, 0.0681, 0.5225], ["Hf", 0.4398, 0.0694, 0.9285], ["O", 0.8434, 0.2918, 0.8876], ["O", 0.849, 0.1176, 0.8263], ["Hf", 0.2216, 0.4284, 0.7101], ["O", 0.3566, 0.1478, 0.8047], ["Hf", 0.0385, 0.6615, 0.8983], ["Hf", 0.4809, 0.7266, 0.525], ["O", 0.4308, 0.2268, 0.9561], ["O", 0.272, 0.2583, 0.7064], ["P", 0.1662, 0.6671, 0.6698], ["O", 0.6524, 0.409, 0.5941], ["O", 0.9003, 0.8788, 0.4549], ["O", 0.3766, 0.3804, 0.4624], ["O", 0.8655, 0.2705, 0.64], ["Hf", 0.1348, 0.4357, 0.8322], ["O", 0.9556, 0.1692, 0.7236], ["O", 0.1611, 0.2446, 0.6286], ["O", 0.6166, 0.7942, 0.8953], ["O", 0.9736, 0.4377, 0.8008], ["O", 0.0623, 0.0599, 0.8886], ["Hf", 0.131, 0.9019, 0.7632], ["Hf", 0.1422, 0.2117, 0.8965], ["P", 0.014, 0.5041, 0.5372], ["O", 0.3919, 0.7349, 0.8014], ["Hf", 0.6639, 0.2829, 0.6412], ["Hf", 0.3365, 0.1958, 0.6334], ["O", 0.1627, 0.7174, 0.4783], ["Hf", 0.8238, 0.5706, 0.6708], ["O", 0.629, 0.633, 0.986], ["O", 0.268, 0.7496, 0.6851], ["O", 0.0548, 0.3471, 0.6879], ["O", 0.4143, 0.8895, 0.8916], ["P", 0.6119, 0.539, 0.6005], ["O", 0.5173, 0.5917, 0.4815], ["Hf", 0.8289, 0.4599, 0.8994], ["O", 0.9628, 0.8174, 0.8777], ["O", 0.7776, 0.9437, 0.8678], ["O", 0.4973, 0.6871, 0.7322], ["O", 0.7917, 0.309, 0.7682], ["O", 0.2289, 0.1866, 0.4853], ["Hf", 0.8276, 0.726, 0.5585], ["O", 0.4001, 0.8092, 0.4728], ["P", 0.4907, 0.7881, 0.9117]]}, "structure_after_r2scan": {"lattice_angstrom": [[11.229, 0.0, 0.0], [0.0, 11.229, 0.0], [0.0, 0.0, 31.697]], "sites_fractional": [["Ge", 0.9882, 0.9732, 0.4286], ["Ge", 0.2778, 0.273, 0.4414], ["Ge", 0.9638, 0.449, 0.4422], ["Ge", 0.2815, 0.7591, 0.4423], ["Ge", 0.5382, 0.0502, 0.4458], ["Ge", 0.7489, 0.2524, 0.4323], ["Ge", 0.4786, 0.4896, 0.4402], ["Ge", 0.7726, 0.7751, 0.4477], ["Ge", 0.3879, 0.1347, 0.3972], ["Ge", 0.3663, 0.6163, 0.3942], ["Ge", 0.8731, 0.1206, 0.3915], ["Ge", 0.8732, 0.6208, 0.404], ["Si", 0.1243, 0.3704, 0.3994], ["Si", 0.1564, 0.8801, 0.3974], ["Si", 0.6246, 0.3877, 0.3963], ["Si", 0.626, 0.8831, 0.405], ["Si", 0.2599, 0.0107, 0.3536], ["Si", 0.2406, 0.4949, 0.3533], ["Si", 0.7421, 0.9909, 0.3538], ["Si", 0.7517, 0.5059, 0.3546], ["Ge", 0.0062, 0.2506, 0.353], ["Ge", 0.0063, 0.752, 0.3583], ["Ge", 0.5072, 0.2592, 0.3525], ["Ge", 0.5024, 0.7531, 0.357], ["Ge", 0.1264, 0.1236, 0.31], ["Ge", 0.3736, 0.3764, 0.31], ["Ge", 0.1264, 0.6236, 0.31], ["Ge", 0.3736, 0.8764, 0.31], ["Ge", 0.6264, 0.1236, 0.31], ["Ge", 0.8736, 0.3764, 0.31], ["Ge", 0.6264, 0.6236, 0.31], ["Ge", 0.8736, 0.8764, 0.31], ["Ge", 0.0014, 0.9986, 0.2647], ["Ge", 0.2486, 0.2514, 0.2647], ["Ge", 0.0014, 0.4986, 0.2647], ["Ge", 0.2486, 0.7514, 0.2647], ["Ge", 0.5014, 0.9986, 0.2647], ["Ge", 0.7486, 0.2514, 0.2647], ["Ge", 0.5014, 0.4986, 0.2647], ["Ge", 0.7486, 0.7514, 0.2647], ["Ge", 0.3736, 0.1236, 0.2204], ["Ge", 0.3736, 0.6236, 0.2204], ["Ge", 0.8736, 0.1236, 0.2204], ["Ge", 0.8736, 0.6236, 0.2204], ["Si", 0.1264, 0.3764, 0.2204], ["Si", 0.1264, 0.8764, 0.2204], ["Si", 0.6264, 0.3764, 0.2204], ["Si", 0.6264, 0.8764, 0.2204], ["Si", 0.2486, 0.9986, 0.1771], ["Si", 0.2486, 0.4986, 0.1771], ["Si", 0.7486, 0.9986, 0.1771], ["Si", 0.7486, 0.4986, 0.1771], ["Ge", 0.0014, 0.2514, 0.1771], ["Ge", 0.0014, 0.7514, 0.1771], ["Ge", 0.5014, 0.2514, 0.1771], ["Ge", 0.5014, 0.7514, 0.1771], ["Ge", 0.1264, 0.1236, 0.1329], ["Ge", 0.3736, 0.3764, 0.1329], ["Ge", 0.1264, 0.6236, 0.1329], ["Ge", 0.3736, 0.8764, 0.1329], ["Ge", 0.6264, 0.1236, 0.1329], ["Ge", 0.8736, 0.3764, 0.1329], ["Ge", 0.6264, 0.6236, 0.1329], ["Ge", 0.8736, 0.8764, 0.1329], ["Ge", 0.9969, 0.9994, 0.0846], ["Ge", 0.2487, 0.2555, 0.0889], ["Ge", 0.0013, 0.4962, 0.0866], ["Ge", 0.249, 0.7524, 0.0877], ["Ge", 0.5017, 0.9953, 0.0907], ["Ge", 0.7522, 0.2501, 0.0854], ["Ge", 0.4974, 0.4963, 0.0869], ["Ge", 0.7545, 0.7481, 0.0885], ["Ge", 0.3712, 0.1186, 0.0501], ["Ge", 0.3668, 0.6209, 0.0428], ["Ge", 0.8683, 0.1224, 0.0359], ["Ge", 0.8684, 0.6159, 0.0422], ["Si", 0.1322, 0.3786, 0.0418], ["Si", 0.1282, 0.8745, 0.042], ["Si", 0.6236, 0.3742, 0.0424], ["Si", 0.6298, 0.8766, 0.0481], ["Si", 0.2385, 0.0192, 0.0043], ["Si", 0.2274, 0.5228, 0.9972], ["Si", 0.7167, 0.0053, 0.9986], ["Si", 0.7187, 0.5176, 0.9997], ["Ge", 0.0328, 0.2321, 0.9976], ["Ge", 0.0157, 0.7276, 0.0011], ["Ge", 0.5132, 0.2175, 0.0045], ["Ge", 0.524, 0.7322, 0.0074], ["Hf", 0.2331, 0.7169, 0.8304], ["O", 0.8212, 0.6478, 0.8994], ["O", 0.6178, 0.2289, 0.8102], ["O", 0.3367, 0.7155, 0.5502], ["O", 0.5153, 0.1721, 0.7319], ["Hf", 0.6376, 0.8848, 0.6171], ["O", 0.481, 0.8085, 0.9594], ["O", 0.8859, 0.6905, 0.7793], ["Hf", 0.7254, 0.5846, 0.7854], ["O", 0.5749, 0.6047, 0.8157], ["Hf", 0.6044, 0.3167, 0.752], ["O", 0.7153, 0.9942, 0.7668], ["Hf", 0.7994, 0.8201, 0.9108], ["O", 0.473, 0.3945, 0.8809], ["O", 0.0201, 0.3849, 0.5598], ["O", 0.2973, 0.1229, 0.8869], ["O", 0.78, 0.4798, 0.8337], ["O", 0.2309, 0.3688, 0.8784], ["O", 0.0682, 0.7248, 0.6381], ["O", 0.7381, 0.7497, 0.5012], ["Hf", 0.1667, 0.7616, 0.5364], ["O", 0.1834, 0.5102, 0.6404], ["Hf", 0.5138, 0.8351, 0.766], ["Hf", 0.6717, 0.0592, 0.8271], ["O", 0.1161, 0.6001, 0.7035], ["O", 0.8105, 0.8372, 0.6085], ["O", 0.0387, 0.2783, 0.9447], ["O", 0.354, 0.1385, 0.5754], ["O", 0.5812, 0.8365, 0.5619], ["O", 0.307, 0.5409, 0.8307], ["O", 0.1881, 0.457, 0.7671], ["O", 0.0153, 0.849, 0.7169], ["O", 0.0497, 0.2746, 0.8422], ["O", 0.4995, 0.2732, 0.6427], ["O", 0.8827, 0.5124, 0.7232], ["Hf", 0.4417, 0.6454, 0.6729], ["O", 0.3237, 0.987, 0.9655], ["O", 0.6109, 0.4994, 0.7462], ["Hf", 0.8719, 0.3242, 0.7081], ["O", 0.342, 0.0533, 0.666], ["O", 0.4552, 0.3744, 0.7877], ["O", 0.7218, 0.4182, 0.6728], ["O", 0.531, 0.1143, 0.8724], ["O", 0.1607, 0.7256, 0.7709], ["O", 0.1937, 0.8995, 0.83], ["O", 0.7265, 0.611, 0.6058], ["Hf", 0.4432, 0.5585, 0.7799], ["O", 0.7706, 0.9245, 0.9617], ["O", 0.5284, 0.5368, 0.6319], ["O", 0.3789, 0.4991, 0.7069], ["O", 0.1161, 0.5845, 0.5531], ["Hf", 0.8376, 0.8492, 0.7472], ["O", 0.6809, 0.7624, 0.7641], ["O", 0.0729, 0.6127, 0.8292], ["O", 0.9705, 0.9301, 0.7884], ["O", 0.1995, 0.6678, 0.8928], ["O", 0.7699, 0.452, 0.9591], ["Hf", 0.657, 0.049, 0.7061], ["O", 0.9942, 0.4861, 0.8922], ["O", 0.8579, 0.3405, 0.4605], ["O", 0.9853, 0.7887, 0.5481], ["O", 0.5278, 0.9494, 0.8158], ["Hf", 0.3475, 0.5056, 0.8957], ["O", 0.9651, 0.7604, 0.9496], ["O", 0.2081, 0.9342, 0.5295], ["O", 0.139, 0.1136, 0.9888], ["O", 0.8015, 0.9473, 0.6919], ["O", 0.7087, 0.2204, 0.6998], ["Hf", 0.0268, 0.3681, 0.6235], ["Hf", 0.021, 0.5905, 0.7608], ["Hf", 0.8702, 0.3063, 0.8216], ["O", 0.0468, 0.4782, 0.489], ["Hf", 0.4591, 0.2645, 0.839], ["O", 0.12, 0.6132, 0.9837], ["O", 0.8376, 0.7329, 0.6916], ["O", 0.9425, 0.5202, 0.6349], ["Hf", 0.3606, 0.0814, 0.7277], ["O", 0.509, 0.9514, 0.718], ["O", 0.4411, 0.6655, 0.9], ["Hf", 0.3552, 0.9892, 0.8316], ["O", 0.6554, 0.1528, 0.4614], ["O", 0.8942, 0.5608, 0.539], ["O", 0.3314, 0.9367, 0.7677], ["O", 0.301, 0.4815, 0.9566], ["O", 0.1714, 0.0533, 0.731], ["O", 0.4643, 0.0375, 0.494], ["O", 0.6418, 0.0584, 0.6394], ["O", 0.5555, 0.7752, 0.654], ["O", 0.0283, 0.016, 0.6514], ["Hf", 0.9449, 0.8656, 0.6574], ["Hf", 0.0875, 0.1494, 0.6868], ["O", 0.563, 0.5787, 0.5552], ["O", 0.6066, 0.0921, 0.9819], ["Hf", 0.945, 0.9887, 0.8472], ["Hf", 0.3114, 0.07, 0.5217], ["Hf", 0.4275, 0.0782, 0.9254], ["O", 0.816, 0.2976, 0.8804], ["O", 0.8458, 0.1254, 0.8212], ["Hf", 0.2232, 0.4182, 0.708], ["O", 0.353, 0.1475, 0.8046], ["Hf", 0.0219, 0.6627, 0.8953], ["Hf", 0.4878, 0.7216, 0.522], ["O", 0.4365, 0.23, 0.9561], ["O", 0.2756, 0.2484, 0.7048], ["P", 0.1555, 0.6368, 0.6583], ["O", 0.6594, 0.3999, 0.5899], ["O", 0.8982, 0.874, 0.4558], ["O", 0.3815, 0.3784, 0.4623], ["O", 0.8837, 0.2737, 0.6405], ["Hf", 0.1315, 0.4379, 0.8289], ["O", 0.9495, 0.1718, 0.7232], ["O", 0.1632, 0.243, 0.6308], ["O", 0.6211, 0.7966, 0.8988], ["O", 0.9805, 0.4334, 0.792], ["O", 0.0491, 0.0648, 0.887], ["Hf", 0.1328, 0.9007, 0.7621], ["Hf", 0.1285, 0.2162, 0.8957], ["P", 0.0192, 0.5044, 0.5364], ["O", 0.3944, 0.7443, 0.8068], ["Hf", 0.6713, 0.2737, 0.6375], ["Hf", 0.3415, 0.1959, 0.6328], ["O", 0.1673, 0.716, 0.4773], ["Hf", 0.8109, 0.5746, 0.6669], ["O", 0.6278, 0.6254, 0.9865], ["O", 0.2769, 0.7033, 0.6601], ["O", 0.0536, 0.3518, 0.6911], ["O", 0.4191, 0.893, 0.8917], ["P", 0.6163, 0.5291, 0.5947], ["O", 0.5248, 0.5923, 0.4771], ["Hf", 0.8189, 0.4644, 0.8979], ["O", 0.9533, 0.8214, 0.8724], ["O", 0.7724, 0.9569, 0.8676], ["O", 0.4617, 0.6909, 0.7329], ["O", 0.7801, 0.3276, 0.7649], ["O", 0.2303, 0.1863, 0.4845], ["Hf", 0.8313, 0.7244, 0.5548], ["O", 0.4061, 0.8084, 0.471], ["P", 0.491, 0.7868, 0.9109]]}, "definitions": "The barrier for holes is the channel's valence edge less the insulator's, and that for electrons is the insulator's conduction edge less the channel's. By our own rule, the glass's valence edge passes over one filled level for every 20 anions, which in oxides usually puts it 0.2 to 0.7 eV under the highest, and with nitrogen can put it further. Its conduction edge passes over up to as many empty levels that are spread over fewer than ten atoms.", "run_times": ["r²SCAN and HSE06 on the channel's crystal in our DFT code (8 atoms): 227 s on 16 vCPUs (AMD EPYC).", "melt, quench and vibrations of the glass with PET-MAD, 6 runs (110 atoms): 2,249 to 2,726 s each on 4 vCPUs (AMD EPYC).", "r²SCAN relaxation of the glass in our DFT code, 6 runs (110 atoms): 255 to 842 s each on 16 vCPUs (AMD EPYC).", "levels of the glass in our DFT code, once with HSE06 and twice with dielectric-dependent PBE0, 6 runs (110 atoms): 584 to 987 s each on 16 vCPUs (AMD EPYC, Intel Xeon).", "melt and quench of the insulator on the channel with PET-MAD, 10 runs (226 atoms): 733 to 3,907 s each on 16 vCPUs (AMD EPYC, Intel Xeon).", "r²SCAN relaxation of the stack in our DFT code, 10 runs (226 atoms): 285 to 1,036 s each on 16 vCPUs (AMD EPYC, Intel Xeon)."]}